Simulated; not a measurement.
{"formula": "Rb4PtSi2O7", "space_group": "P-1", "property": "band gap", "method": {"name": "HSE06, without phonons or spin–orbit coupling, but for the values that name the coupling", "program": "dft", "known_error": "We have no test on such crystals, and in our tests on nine compounds of Pd, Pt or Ir without moments, none an oxide, fluoride or chloride, HSE06 missed the measured gap by 0.3 eV on average, either way."}, "notes": ["If this gap lies between the filled and the empty d levels of Pt, excitations within that shell can absorb light far below it.", "The change that spin–orbit coupling makes to the gap is from HSE06 made self-consistent with it.", "Coordinates of k are in the reciprocal axes of the conventional cell."], "values": {"band_gap_eV": 4.27, "gap_type": "indirect", "valence_top_at": "zone-boundary point k = (0, 0.5, 0)", "conduction_bottom_at": "Γ", "least_direct_gap_eV": 4.39, "least_direct_gap_at": "Γ", "band_gap_with_spin_orbit_eV": 4.08, "least_direct_gap_with_spin_orbit_eV": 4.18}, "structure": {"cell": {"a": 6.221, "b": 7.244, "c": 7.199, "alpha": 114.65, "beta": 98.5, "gamma": 107.97}, "sites": [["Rb", "2i", 0.1741, 0.4134, 0.785], ["Rb", "2i", 0.4416, 0.9581, 0.727], ["Pt", "1a", 0, 0, 0], ["Si", "2i", 0.2904, 0.4296, 0.283], ["O", "1h", 0.5, 0.5, 0.5], ["O", "2i", 0.0294, 0.272, 0.2761], ["O", "2i", 0.3054, 0.6471, 0.2712], ["O", "2i", 0.3278, 0.2435, 0.0732]], "relaxed_in": "r²SCAN", "starting_structure": "a guess, made by putting other elements into another crystal's structure, and relaxing or resizing it with learned potentials"}, "ground_state": {"method": "r²SCAN", "program": "dft", "energy_above_hull_meV_per_atom": 2, "band_gap_eV": 2.94, "band_gap_with_spin_orbit_eV": 2.83, "magnetic_order": "none"}, "run_times": {"this_property": ["HSE06 single point with band energies, 2 runs (14 atoms): 14 s (45 k-points, bands at 7 k-points) and 19 s (3×3×3 k-mesh, bands at 2 k-points) on 16 vCPUs.", "HSE06+SOC single point with band energies (14 atoms, 3×3×3 k-mesh, bands at 2 k-points): 64 s on 16 vCPUs (AMD EPYC).", "Together these used 26 vCPU-minutes."]}}